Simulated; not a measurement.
{"formula": "K2Bi2SnS6", "space_group": "C2/m", "property": "Mössbauer parameters", "of": {"nucleus": "119Sn"}, "method": {"name": "r²SCAN+rVV10", "program": "dft", "known_error": "In our tests its isomer shifts missed 27 measured ones by 0.12 mm/s on average, and its splittings were typically a quarter off, and too large for tin(II)."}, "notes": ["The parameters are for atoms at rest. Velocities are for the γ ray of 23.87 keV. The splitting has the sign of eQVzz, for the excited level's tabulated quadrupole moment Q of −132 mb (Stone, IAEA, INDC(NDS)-0833, 2021).", "The isomer shift is against CaSnO₃ or SnO₂, from the density at the nucleus by a straight line that is fitted to the measured shifts of 27 sites. How well it ranks similar crystals hasn't been tested.", "Spin–orbit coupling is left out, which can move the gradients at and beside Bi and Sn. In our tests it moved some heavy elements' by next to nothing, and Bi's in Bi₂Se₃ by over half.", "The remaining notes are on the crystal's structure and ground state.", "With spin–orbit coupling a gap in r²SCAN+rVV10 is usually too narrow, so it needn't be nearer the real one than the gap without."], "caution": "The crystal's structure or ground state is in some doubt; see the notes after the results.", "structure": {"cell": {"a": 6.916, "b": 11.818, "c": 7.842, "beta": 107.89}, "sites": [["K", "4g", 0, 0.1747, 0], ["Bi", "4h", 0, 0.3318, 0.5], ["Sn", "2c", 0, 0, 0.5], ["S", "4i", 0.2287, 0, 0.299], ["S", "8j", 0.2257, 0.1547, 0.7033]], "relaxed_in": "r²SCAN+rVV10", "starting_structure": "a calculated one from the Alexandria database"}, "values": {"sites": {"Sn": {"isomer_shift_mm_per_s": 1.06, "quadrupole_splitting_mm_per_s": 0.42, "Vzz_1e21_V_per_m2": -5.12, "asymmetry": 0.09, "Vzz_axis": "towards a neighbouring S"}}}, "ground_state": {"method": "r²SCAN+rVV10", "program": "dft", "energy_above_hull_meV_per_atom": 14, "magnetic_order": "none"}, "notes_on_the_results": {"notes": ["By Löwdin's projections, Sn's valence shell holds 1.16 s and 1.96 p electrons, of which the p orbital along the axis of Vzz holds 0.67 electrons, and the two across it 0.65 each on average. These counts move charge from anions to cations, so they compare only between sites with like neighbours, and to about 0.03 electron. In our tests an imbalance of under 0.2 electron followed the gradient poorly. In a few test crystals an s electron was worth about +3.6 mm/s of shift, and a p electron −0.4.", "The remaining notes are on the crystal's structure and ground state.", "Spin–orbit coupling narrows the gap in r²SCAN+rVV10 little, if at all. In our tests on such compounds of Pb, Bi or Po, that gap was typically 20 to 30% narrower than HSE06's, which may itself be too wide."]}, "run_times": {"this_property": ["r²SCAN+rVV10 single point with electric field gradients (11 atoms, 160 k-points): 7 s on 16 vCPUs (AMD EPYC).", "r²SCAN+rVV10 single point (11 atoms, 160 k-points): 16 s on 16 vCPUs (Intel Xeon).", "Together these used 6.1 vCPU-minutes."]}}